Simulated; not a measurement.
{"formula": "TaAl", "space_group": "Cmmm", "property": "optical response and colour of a metal", "method": {"name": "r²SCAN", "program": "dft", "known_error": "In our tests on 21 metals, its reflectance near 633 nm missed the measured one by 4 percentage points in the median, but by 19 to 28 in copper, TiN and AuAl₂, and in an earlier test by 38 in VN."}, "notes": ["The spectrum is that of independent particles, without local fields or spin–orbit coupling. The free electrons' damping isn't calculated, but taken as 0.1 eV. The transitions between bands are smeared by 0.1 eV, and their lifetimes, which would smooth peaks and dips, are left out.", "A reflectance is a flat surface's at normal incidence, and the colour is that of its mirror reflection in daylight. They and ε are means over polarisations. The film is free-standing and has that mean ε, and the sunlight is AM1.5G. The sphere is far smaller than the wavelength, and a value for a range is a mean over photon energy.", "The lowest plasmon is taken as the first energy at which ε₁ rises through zero with an ε₂ under 2, or under 5 if that zero is sharp. The strongest peak of energy loss can lie far higher. Over 8 eV ε₁ often grazes zero, so the plasmon can be many eV wide, and another zero could have counted. Its energy hasn't been tested against measurement."], "structure": {"cell": {"a": 3.799, "b": 4.153, "c": 4.195}, "sites": [["Ta", "2a", 0, 0, 0], ["Al", "2c", 0.5, 0, 0.5]], "relaxed_in": "r²SCAN", "starting_structure": "a calculated one from the Alexandria database"}, "values": {"unscreened_plasma_energy_of_free_electrons_eV": 5.36, "least_unscreened_plasma_energy_over_polarisations_eV": 4.59, "polarisation_of_plasmon_and_onset": "along c", "lowest_plasmon_eV": 17.2, "interband_onset_eV": null, "reflectance_percent": {"450 nm": 50, "550 nm": 58, "633 nm": 62, "650 nm": 63}, "permittivity_at_633_nm": {"ε1": -7.9, "ε2": 20}, "interband_ε2": {"0.5 eV": 87, "0.75 eV": 60, "1 eV": 46, "1.25 eV": 36, "1.5 eV": 29, "2 eV": 19, "3 eV": 13, "5 eV": 9.2}, "plasmonic_quality_−ε1/ε2_at_633_nm": 0.4, "colour_CIELAB": {"L*": 81, "a*": 0, "b*": 8, "C*": 8}, "sunlight_absorbed_by_an_opaque_piece_percent": 35, "daylight_through_a_10_nm_film_percent": 25, "width_of_hyperbolic_range_eV": 0.0, "absorption_of_a_small_sphere_in_water_um2_per_um3": {"400 to 700 nm": 17, "700 to 1350 nm": 4.1}, "mean_interband_ε2_from_800_to_2500_nm": 48}, "ground_state": {"method": "r²SCAN", "program": "dft", "energy_above_hull_meV_per_atom": 51, "magnetic_order": "none"}, "notes_on_the_results": {"notes": ["The free electrons' plasma energy is 5.36 eV (4.6 along a, 5.2 along b and 6.2 along c). The plasmon is given for light polarised along c, where the crystal conducts best. That polarisation's ε₁ first rises through zero at 2.95 eV, but with an ε₂ of 12 that is too damped to count as a plasmon. The lowest zero that is sharp, or has little loss, is the plasmon at 17.20 eV.", "Up to 8 eV, the mean ε₂ of the transitions between bands has a local peak of 11 at 6.2 eV. For light polarised along c, the ε₂ of the transitions between bands is already over 1 at 0.3 eV, the lowest energy that is looked at, so no onset is given. A clear window, in which it stays under 1 just above the plasmon, is looked for only where the plasmon lies under 5 eV.", "At 633 nm, depending on the polarisation, it reflects 58% along a, 68% along b and 60% along c, a contrast of 10 points.", "The absorption of a small sphere of it in water has no strong, clear peak between 0.5 and 5 eV, but rises to 60 μm² per μm³ by 5 eV. The sphere's plasmon needs ε₁ near −3.5 and a small ε₂.", "From 5.26 eV to 6.61 eV, ε₁ is negative for one polarisation and positive for another, and that is the widest of several such stretches. But to count as hyperbolic it has to be larger in size than ε₂ in both, and no such range is 0.05 eV wide. Within that stretch it comes nearest at 6.44 eV, where ε is −4.8 + 11i along a, −3.3 + 11i along b and 3.0 + 9.6i along c."]}, "run_times": {"this_property": ["r²SCAN single point with independent-particle optics (2 atoms, 1,792 k-points, 448-point k-mesh for the optics, 25 bands, k·p interpolation between the k-points): 25 s on 4 vCPUs (AMD EPYC)."]}}